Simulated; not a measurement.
{"formula": "HfTa2Mn9", "space_group": "R-3m", "property": "altermagnetism and spin splitting", "method": {"name": "r²SCAN", "program": "dft", "known_error": "Its classing of a given order agreed with a second analysis for all 137 antiferromagnets in our tests, so it is as sure as the calculated order and structure."}, "notes": ["The values leave out spin–orbit coupling.", "The remaining notes are on the crystal's structure and ground state.", "r²SCAN can give a metal moments that are too large, or that the real one lacks, and can choose the wrong order.", "r²SCAN's large moments on Mn made several metals' volumes over 5% too large in our tests."], "caution": "The crystal's structure or ground state is in some doubt; see the notes after the results.", "values": {"is_altermagnet": false, "largest_spin_moment_within_a_sphere_μB": 3.15}, "structure": {"cell": {"a": 4.994, "c": 24.101}, "sites": [["Hf", "3a", 0, 0, 0], ["Ta", "6c", 0, 0, 0.1417], ["Mn", "3b", 0, 0, 0.5], ["Mn", "6c", 0, 0, 0.3368], ["Mn", "18h", 0.1617, 0.8383, 0.2473]], "relaxed_in": "r²SCAN", "starting_structure": "a calculated one from the Alexandria database"}, "ground_state": {"method": "r²SCAN", "program": "dft", "energy_above_hull_meV_per_atom": 79, "magnetic_order": "antiferromagnetic"}, "notes_on_the_results": {"notes": ["In the calculated order, spins are opposed in 2/3 of the Mn3–Mn3 pairs at 2.42 Å and in all of the Mn1–Mn3 pairs at 2.45 Å. An element's sites are numbered as they come in the structure. The real crystal's pattern can be another.", "It isn't an altermagnet, since a translation takes one spin's atoms to the other's, which makes the two spins' bands the same at every k-point. None of the orders that were searched is one.", "The remaining notes are on the crystal's structure and ground state.", "In its magnetic order, a distortion strains the crystal by up to 1.3% and shifts atoms by up to 0.08 Å, which is averaged out in the structure that is given."]}}